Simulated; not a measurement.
{"material": "amorphous SiO₂/largely crystalline HfO₂ with an oxide layer of 50% Hg and 50% Mo", "family": "dipole layers between amorphous silica and largely crystalline hafnia", "design": {"dopant": "Mo", "codopant": "Hg", "share": 50}, "added_cations_1e14_per_cm2": {"Hg": 3.63, "Mo": 3.63}, "method": "Learned potentials made this structure. NEP89 quenched the two films, and PET-MAD relaxed them, and then, with every mass set to 25 u, melted the middle of the stack at 5000 K, held it at 3200 K for 4.5 ps, cooled it to 1400 K in 9 ps and then to 100 K, and relaxed it. r²SCAN at 500 eV (PAW, Γ point, dipole correction) then relaxed it for up to 12 steps, towards 0.12 eV/Å. Atoms tagged 0 stayed where the potentials put them, and those tagged 2 moved as one body. The undoped stacks' and crystalline oxides' values were calculated beforehand in the DFT code, with the same PAW files. A threshold shift is the vacuum step of a blank, which is the same stack with a layer of HfO₂, less this stack's.", "check_against_measurements": "This method missed its check: for six elements, differences between mean shifts were 0.32 V off, where 0.25 was allowed and predicting no change gives 0.44. That supports a large change's direction, and not its size. The other quantities are unchecked. No measured shift was compared for Hg. No measured shift was compared for Mo.", "limits": "There is no silicon channel, gate metal or fixed charge, and the layer was put at the interface by hand. The potentials have no explicit long-range electrostatics. PET-MAD's energies favour large dipoles more than r²SCAN's do, so it probably exaggerates differences between layers. The slab's free faces can set its gap. The melt's height is fixed by an assumed volume for each oxide, which the added thickness mostly repeats.", "note": "This is one small glass. Its step scatters from glass to glass by 0.6 to 1.2 V, depending on the layer, so only the mean of many is a prediction. A state's shares are as the DFT code divides it among the atoms, and another division would give other shares.", "zero_of_the_shifts": "The blank only adds HfO₂ to HfO₂, which should shift nothing, yet its vacuum step lies 0.26 ± 0.05 V from that of the stack with no layer, for an unknown cause. So the zero of these shifts is unsure by about that much, and those from the blank were mostly more negative than the measured ones.", "threshold_shift_of_all_cells_V": {"mean": -0.669, "standard_error": 0.073, "cells": 98, "mean_from_the_stack_with_no_layer": -0.416}, "r2SCAN": {"vacuum_step_hafnia_less_silica_eV": -0.498, "slab_gap_eV": 2.553, "highest_filled_state_shares": {"O": 0.96, "Si": 0.0, "Hf": 0.04, "Hg": 0.0, "Mo": 0.0}, "lowest_empty_state_shares": {"O": 0.47, "Si": 0.02, "Hf": 0.04, "Hg": 0.35, "Mo": 0.12}, "threshold_shift_V": -0.557, "largest_force_left_eV_per_angstrom": 0.091, "dopants": {"Hg": {"effective_coordination_number": 2.72, "oxygen_bond_angstrom": 2.147, "share_of_its_oxygens_on_Si": 0.4, "share_of_its_oxygens_on_Hf": 0.7}, "Mo": {"effective_coordination_number": 3.81, "oxygen_bond_angstrom": 1.773, "share_of_its_oxygens_on_Si": 0.07, "share_of_its_oxygens_on_Hf": 0.53}}, "Si_O_Si_bridges": 45, "oxygens_on_one_Si": 6, "O_O_bonds": 0}, "structure_from_the_learned_potentials": {"cell_angstrom": [10.5, 10.5, 30.0], "elements": "O Si O O O Si Si Si Si O O Si O O Si O O Si O O O Si O O O O O Si Si Si O O O O O Si O Si O Si O O O Si Si O O O Si Si O O Si O Si O O O O O O Si O O Si O O O O O O Si Hf O O Hf O Hf O Hf O O Hf O Hf O O O O O Hf Hf Hf O O Hf O O O Hf O Hf O Hf O O O O Hf Hf Hf Hf O Hf O O O Hf O O O O O Hf O Hf O O O O Hf O O O O Hf O O O O O Hf O O O O O O Hg O Hg O O O O O Mo Mo O O O O Mo O O Hg Hg Mo", "tags": "000101101000011110101101111000110100010111000001100111101000011001010111222211211122221111112221221122221111221112222112212122111112211121222211111111111111111111111111", "positions_angstrom": [[9.705, 2.914, 5.416], [5.353, 4.503, 6.827], [2.316, 9.972, 5.941], [6.145, 3.718, 10.717], [0.91, 6.389, 7.757], [9.194, 6.165, 11.977], [5.955, 0.203, 11.665], [0.956, 6.766, 6.158], [1.567, 7.073, 11.776], [6.154, 0.969, 8.023], [7.594, 1.298, 5.854], [10.492, 2.656, 8.567], [0.578, 3.699, 7.471], [7.693, 8.79, 10.142], [4.88, 2.721, 10.978], [1.512, 7.267, 10.157], [1.77, 10.335, 10.752], [9.18, 1.547, 6.193], [5.295, 10.147, 10.271], [6.654, 5.392, 6.448], [1.144, 3.576, 11.761], [1.908, 10.002, 12.366], [1.204, 1.643, 8.944], [0.622, 10.447, 13.277], [1.631, 7.173, 16.476], [5.353, 1.641, 12.07], [9.187, 4.57, 11.972], [7.882, 5.614, 7.453], [3.874, 9.891, 6.478], [2.011, 6.292, 8.942], [0.132, 6.71, 12.439], [6.404, 6.33, 10.088], [5.508, 2.968, 6.31], [9.407, 9.638, 17.082], [10.183, 0.298, 5.843], [0.75, 9.684, 6.406], [4.953, 0.424, 5.775], [7.714, 7.254, 9.694], [9.308, 1.839, 7.791], [2.391, 4.439, 11.24], [9.814, 10.457, 10.053], [3.699, 3.603, 11.56], [0.666, 5.363, 5.334], [6.073, 1.426, 6.457], [3.725, 6.947, 6.64], [9.153, 5.271, 6.609], [5.13, 4.514, 8.448], [2.209, 4.834, 9.654], [10.068, 3.276, 11.554], [10.303, 4.247, 6.15], [4.221, 5.457, 6.182], [9.837, 3.118, 9.963], [0.825, 0.106, 9.426], [9.141, 9.157, 12.326], [6.316, 4.772, 9.533], [3.804, 10.355, 8.042], [9.566, 2.185, 12.638], [2.442, 7.147, 5.704], [4.506, 8.368, 6.403], [0.769, 9.697, 8.04], [0.193, 8.203, 5.941], [8.62, 9.878, 10.948], [7.53, 0.481, 11.371], [7.91, 7.113, 8.104], [4.909, 0.551, 8.991], [2.093, 8.396, 12.469], [7.689, 4.542, 8.674], [4.386, 1.957, 9.636], [3.37, 6.848, 8.236], [3.219, 0.058, 13.141], [8.991, 6.646, 10.46], [9.75, 9.704, 13.773], [0.971, 6.536, 24.227], [0.962, 2.534, 22.659], [0.971, 5.06, 22.843], [4.469, 1.282, 24.24], [3.702, 2.566, 14.646], [0.868, 8.017, 20.453], [2.72, 5.386, 24.659], [7.937, 10.047, 20.156], [1.076, 0.603, 17.529], [9.123, 1.159, 19.899], [6.218, 3.946, 23.133], [6.221, 0.134, 24.666], [0.967, 1.279, 24.239], [7.967, 10.313, 22.845], [6.197, 9.21, 21.02], [4.635, 8.596, 18.398], [2.136, 6.378, 20.25], [4.604, 3.338, 19.2], [4.526, 4.828, 20.456], [8.054, 2.725, 20.278], [7.969, 6.535, 24.23], [4.465, 7.783, 22.652], [0.969, 10.314, 22.838], [0.81, 9.164, 16.792], [2.718, 2.576, 24.614], [7.964, 2.536, 22.654], [4.026, 0.344, 19.944], [7.413, 4.207, 17.314], [6.221, 7.825, 24.607], [7.968, 1.284, 24.238], [4.47, 10.31, 22.85], [2.719, 3.944, 23.138], [2.695, 4.004, 21.052], [5.523, 10.38, 15.5], [9.611, 3.949, 21.071], [10.285, 8.497, 14.8], [6.218, 9.197, 23.135], [9.718, 9.2, 23.124], [6.258, 7.538, 18.086], [0.926, 4.8, 20.261], [7.15, 8.123, 16.344], [4.469, 6.53, 24.234], [2.712, 7.828, 24.604], [9.711, 2.58, 24.615], [7.964, 7.785, 22.645], [7.632, 9.994, 16.382], [0.835, 5.021, 18.163], [9.72, 5.391, 24.657], [4.468, 5.059, 22.844], [8.032, 6.493, 13.069], [9.719, 7.831, 24.594], [4.401, 8.647, 20.338], [4.465, 2.532, 22.654], [2.717, 9.196, 23.13], [5.857, 3.442, 16.081], [7.727, 7.627, 19.473], [6.653, 1.258, 20.575], [5.132, 6.652, 19.989], [8.122, 6.032, 20.618], [9.72, 0.136, 24.655], [6.219, 5.384, 24.658], [9.666, 9.153, 20.977], [7.095, 2.548, 18.394], [5.377, 1.474, 18.975], [2.714, 0.134, 24.658], [8.472, 4.741, 15.643], [7.968, 5.063, 22.842], [0.971, 7.785, 22.641], [6.216, 2.577, 24.608], [9.717, 3.948, 23.138], [6.427, 4.342, 21.036], [4.216, 1.593, 17.201], [2.54, 5.821, 12.074], [0.76, 4.962, 15.244], [2.552, 9.037, 21.045], [4.35, 8.068, 14.535], [9.217, 6.699, 15.224], [0.989, 8.555, 18.594], [2.496, 1.453, 20.902], [6.921, 10.244, 18.322], [9.601, 2.708, 17.176], [1.928, 3.062, 16.73], [8.242, 4.749, 19.109], [1.029, 2.731, 19.475], [4.064, 9.733, 14.688], [1.704, 5.422, 16.599], [2.636, 9.776, 15.767], [5.65, 9.657, 12.862], [10.055, 6.387, 20.591], [3.474, 4.943, 16.471], [0.694, 2.291, 17.758], [8.589, 10.485, 14.579], [6.191, 5.686, 17.528], [6.714, 7.987, 13.031], [9.025, 3.305, 14.262], [4.116, 3.065, 16.193]]}, "structure_after_r2SCAN": {"cell_angstrom": [10.5, 10.5, 30.0], "elements": "O Si O O O Si Si Si Si O O Si O O Si O O Si O O O Si O O O O O Si Si Si O O O O O Si O Si O Si O O O Si Si O O O Si Si O O Si O Si O O O O O O Si O O Si O O O O O O Si Hf O O Hf O Hf O Hf O O Hf O Hf O O O O O Hf Hf Hf O O Hf O O O Hf O Hf O Hf O O O O Hf Hf Hf Hf O Hf O O O Hf O O O O O Hf O Hf O O O O Hf O O O O Hf O O O O O Hf O O O O O O Hg O Hg O O O O O Mo Mo O O O O Mo O O Hg Hg Mo", "tags": "000101101000011110101101111000110100010111000001100111101000011001010111222211211122221111112221221122221111221112222112212122111112211121222211111111111111111111111111", "positions_angstrom": [[9.705, 2.914, 5.416], [5.353, 4.503, 6.827], [2.316, 9.972, 5.941], [6.135, 3.726, 10.714], [0.91, 6.389, 7.757], [9.204, 6.148, 11.959], [6.0, 0.204, 11.628], [0.956, 6.766, 6.158], [1.588, 7.06, 11.764], [6.154, 0.969, 8.023], [7.594, 1.298, 5.854], [10.492, 2.656, 8.567], [0.578, 3.699, 7.471], [7.713, 8.809, 10.094], [4.886, 2.713, 10.973], [1.508, 7.266, 10.148], [1.842, 10.302, 10.678], [9.18, 1.547, 6.193], [5.323, 10.138, 10.249], [6.654, 5.392, 6.448], [1.129, 3.641, 11.749], [1.983, 10.0, 12.292], [1.204, 1.643, 8.944], [0.702, 10.511, 13.162], [1.731, 7.134, 16.21], [5.394, 1.632, 12.042], [9.139, 4.558, 11.92], [7.882, 5.614, 7.453], [3.874, 9.891, 6.478], [2.011, 6.292, 8.942], [0.166, 6.638, 12.41], [6.411, 6.336, 10.086], [5.508, 2.968, 6.31], [9.527, 9.518, 16.947], [10.183, 0.298, 5.843], [0.75, 9.684, 6.406], [4.953, 0.424, 5.775], [7.718, 7.262, 9.69], [9.308, 1.839, 7.791], [2.406, 4.448, 11.227], [9.844, 10.489, 10.031], [3.688, 3.576, 11.544], [0.666, 5.363, 5.334], [6.073, 1.426, 6.457], [3.725, 6.947, 6.64], [9.153, 5.271, 6.609], [5.13, 4.514, 8.448], [2.218, 4.833, 9.638], [10.066, 3.289, 11.538], [10.303, 4.247, 6.15], [4.221, 5.457, 6.182], [9.839, 3.129, 9.947], [0.851, 0.106, 9.41], [9.221, 9.142, 12.241], [6.317, 4.778, 9.535], [3.804, 10.355, 8.042], [9.612, 2.187, 12.618], [2.442, 7.147, 5.704], [4.506, 8.368, 6.403], [0.769, 9.697, 8.04], [0.193, 8.203, 5.941], [8.651, 9.881, 10.9], [7.572, 0.484, 11.342], [7.91, 7.113, 8.104], [4.909, 0.551, 8.991], [2.092, 8.393, 12.452], [7.689, 4.542, 8.674], [4.381, 1.95, 9.632], [3.37, 6.848, 8.236], [3.32, 0.03, 13.022], [8.997, 6.665, 10.454], [9.847, 9.743, 13.651], [1.113, 6.54, 23.967], [1.104, 2.538, 22.399], [1.112, 5.063, 22.583], [4.611, 1.286, 23.98], [3.878, 2.572, 14.373], [1.013, 8.0, 20.216], [2.862, 5.39, 24.399], [8.081, 10.064, 19.938], [1.14, 0.615, 17.264], [9.256, 1.171, 19.665], [6.36, 3.95, 22.873], [6.363, 0.138, 24.406], [1.109, 1.283, 23.979], [8.109, 10.317, 22.585], [6.328, 9.242, 20.765], [4.771, 8.663, 18.154], [2.267, 6.365, 19.974], [4.764, 3.361, 18.953], [4.653, 4.858, 20.195], [8.196, 2.743, 20.023], [8.111, 6.539, 23.97], [4.607, 7.787, 22.392], [1.111, 10.318, 22.578], [0.954, 9.145, 16.595], [2.859, 2.58, 24.354], [8.106, 2.54, 22.394], [4.114, 0.404, 19.69], [7.506, 4.251, 17.112], [6.363, 7.829, 24.347], [8.11, 1.288, 23.978], [4.612, 10.314, 22.591], [2.861, 3.948, 22.878], [2.835, 4.005, 20.791], [5.656, 10.344, 15.357], [9.759, 3.948, 20.812], [10.426, 8.534, 14.631], [6.36, 9.201, 22.875], [9.86, 9.204, 22.864], [6.334, 7.503, 17.883], [1.061, 4.792, 19.997], [7.257, 8.102, 16.149], [4.611, 6.534, 23.974], [2.854, 7.832, 24.345], [9.853, 2.584, 24.356], [8.106, 7.789, 22.385], [7.772, 9.964, 16.239], [1.001, 4.983, 17.875], [9.862, 5.394, 24.397], [4.61, 5.063, 22.584], [8.076, 6.486, 13.07], [9.861, 7.835, 24.335], [4.526, 8.706, 20.088], [4.607, 2.536, 22.394], [2.859, 9.2, 22.87], [6.061, 3.476, 15.744], [7.835, 7.612, 19.232], [6.782, 1.306, 20.344], [5.226, 6.702, 19.744], [8.258, 6.041, 20.39], [9.862, 0.14, 24.395], [6.361, 5.388, 24.398], [9.806, 9.146, 20.719], [7.244, 2.556, 18.128], [5.52, 1.483, 18.747], [2.856, 0.138, 24.398], [8.678, 4.876, 15.574], [8.11, 5.067, 22.582], [1.113, 7.789, 22.381], [6.358, 2.58, 24.349], [9.859, 3.952, 22.878], [6.563, 4.39, 20.777], [4.438, 1.642, 16.922], [2.606, 5.838, 12.037], [0.942, 4.893, 14.953], [2.679, 9.049, 20.795], [4.46, 8.028, 14.428], [9.402, 6.777, 15.147], [1.216, 8.557, 18.37], [2.604, 1.472, 20.711], [7.045, 10.297, 18.123], [9.777, 2.719, 16.854], [2.143, 3.055, 16.48], [8.382, 4.766, 18.867], [1.155, 2.739, 19.204], [4.2, 9.704, 14.559], [1.866, 5.382, 16.311], [2.777, 9.77, 15.632], [5.72, 9.64, 12.804], [10.19, 6.384, 20.324], [3.652, 4.959, 16.158], [0.861, 2.318, 17.482], [8.7, 10.521, 14.463], [6.207, 5.648, 17.353], [6.77, 7.968, 13.054], [9.238, 3.341, 14.277], [4.323, 3.097, 15.901]]}, "run_times": ["melt and quench of 2 cells with the learned potential PET-MAD, 64 runs (168 atoms): 3,523 to 6,731 s each on 4 vCPUs (AMD EPYC, Intel Xeon).", "r²SCAN relaxation, 121 runs (168 atoms): 166 to 1,417 s each on 16 vCPUs (AMD EPYC, Intel Xeon).", "HSE06 single point, 3 runs (168 atoms): 482 to 1,076 s each on 16 vCPUs (AMD EPYC, Intel Xeon)."]}